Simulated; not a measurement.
{"formula": "GaSn2", "space_group": "R-3m", "property": "plasma frequency and Fermi velocity", "method": {"name": "r²SCAN", "program": "The DFT code and BoltzTraP2 26.3.1", "known_error": "In our tests on 28 metals, its plasma frequencies missed the measured ones by 13% in the median and were mostly too high, most of all in the magnets Fe and FeSn, at 1.7 and 2.6 times the measured."}, "notes": ["BoltzTraP2 interpolated the bands from 6460 irreducible k-points. The sums over the Fermi surface are at 300 K, without spin–orbit coupling. The plasma frequency is Drude's, unscreened. All electrons are taken to have one mean free path λ, which isn't calculated. Correlations that make electrons heavier are left out.", "The remaining notes are on the crystal's structure and ground state.", "r²SCAN puts grey tin, the reference for Sn, about 0.1 eV per atom too far below white tin, the metal (against the real difference in Mehl et al., arXiv:2010.07168). So a metal's formation energy can be about 0.1 eV too high for each Sn atom, as our fit to measured intermetallics also finds, with a wide scatter. That changes its energy above the hull only where elemental Sn is a competing phase."], "structure": {"cell": {"a": 5.393, "c": 8.679}, "sites": [["Ga", "3a", 0, 0, 0], ["Sn", "6c", 0, 0, 0.3231]], "relaxed_in": "r²SCAN", "starting_structure": "a calculated one from the Alexandria database"}, "values": {"plasma_frequency_eV": 9.72, "rms_fermi_velocity_1e5_m_per_s": 14.6, "resistivity_times_mean_free_path_1e-16_ohm_m2": 7.85, "lowest_plasma_frequency_eV": 9.61, "highest_plasma_frequency_eV": 9.93, "resistivity_times_mean_free_path_along_best_axis_1e-16_ohm_m2": 7.77, "resistivity_times_mean_free_path_along_worst_axis_1e-16_ohm_m2": 7.89}, "ground_state": {"method": "r²SCAN", "program": "dft", "energy_above_hull_meV_per_atom": 132, "magnetic_order": "none"}, "notes_on_the_results": {"notes": ["The plasma frequency is 9.61 eV in the ab plane and 9.93 along c, with a root mean square of 9.72. On their own k-mesh, these sums have 0.41 states per eV and atom at the Fermi level.", "The resistivity times λ is 7.89 × 10⁻¹⁶ Ω m² in the ab plane and 7.77 along c, with a harmonic mean of 7.85.", "The remaining notes are on the crystal's structure and ground state.", "The crystal's relaxation began in space group C2/m with 3 atoms in the primitive cell, and ended within 0.03 Å of the higher symmetry of space group R-3m."]}, "run_times": {"this_property": ["r²SCAN single point with band energies, 5 runs (3 atoms, 600 k-points): from 15 s (bands at 320 k-points) to 25 s (bands at 846 k-points) on 4 vCPUs (Intel Xeon), summing to 96 s.", "r²SCAN single point with band energies, 3 runs (3 atoms, 600 k-points): from 7 s to 19 s (both of those: bands at 3,230 k-points) on 16 vCPUs, summing to 44 s.", "BoltzTraP2, band interpolation and Boltzmann transport, 3 runs (3 atoms): from 10 s (4 bands, 320 irreducible k-points) to 21 s (5 bands, 2,062 irreducible k-points) on 4 vCPUs (AMD EPYC), summing to 42 s.", "BoltzTraP2, band interpolation and Boltzmann transport (3 atoms, 4 bands, 6,460 irreducible k-points): 93 s on 32 vCPUs (AMD EPYC).", "Together these used 71 vCPU-minutes."]}}